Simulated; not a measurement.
{"formula": "CaSc2MgAu4", "space_group": "R-3m", "property": "electric field gradients and quadrupole couplings", "method": {"name": "r²SCAN", "program": "dft", "known_error": "These runs use's own PAW data, which differ from the ground state's."}, "notes": ["The gradients are for atoms at rest. Vzz is the tensor's principal value of largest size. A coupling is the size of eQVzz/h, for the isotope's tabulated quadrupole moment Q (Stone, IAEA, INDC(NDS)-0833, 2021). A site's number counts its element's sites in the structure's order.", "Spin–orbit coupling is left out, which can move the gradients at and beside Au. In our tests it moved some heavy elements' by next to nothing, and Bi's in Bi₂Se₃ by over half."], "caution": "Some of these results are doubtful; see the notes after them.", "values": {"sites": {"Ca": {"Vzz_1e21_V_per_m2": -1.25, "asymmetry": 0.0, "isotope": "43Ca", "quadrupole_coupling_size_MHz": 1.24, "highest_NQR_line_MHz": 0.265}, "Sc": {"Vzz_1e21_V_per_m2": 2.25, "asymmetry": 0.0, "isotope": "45Sc", "quadrupole_coupling_size_MHz": 12.0, "highest_NQR_line_MHz": 2.56}, "Mg": {"Vzz_1e21_V_per_m2": -0.14, "asymmetry": 0.0, "isotope": "25Mg", "quadrupole_coupling_size_MHz": 0.679, "highest_NQR_line_MHz": 0.204}, "Au1": {"Vzz_1e21_V_per_m2": 2.07, "asymmetry": 0.0, "Vzz_axis": "along c (along its bonds to Ca and Sc)", "isotope": "197Au", "quadrupole_coupling_size_MHz": 27.4, "highest_NQR_line_MHz": 13.7}, "Au2": {"Vzz_1e21_V_per_m2": -6.91, "asymmetry": 0.0, "Vzz_axis": "along c (towards a neighbouring Mg)", "isotope": "197Au", "quadrupole_coupling_size_MHz": 91.3, "highest_NQR_line_MHz": 45.7}}}, "structure": {"cell": {"a": 4.752, "c": 24.378}, "sites": [["Ca", "3a", 0, 0, 0], ["Sc", "6c", 0, 0, 0.245], ["Mg", "3b", 0, 0, 0.5], ["Au", "6c", 0, 0, 0.1269], ["Au", "6c", 0, 0, 0.3872]], "relaxed_in": "r²SCAN", "starting_structure": "a calculated one from the Alexandria database"}, "ground_state": {"method": "r²SCAN", "program": "dft", "energy_above_hull_meV_per_atom": 50, "magnetic_order": "none"}, "notes_on_the_results": {"notes": ["At Au1, a coarser mesh of k-points changes the gradient by 8%.", "By Löwdin's projections in the DFT code, Au1's d orbitals hold 9.67 electrons, and dxy + dx²−y² − (dxz + dyz)/2 − dz² is +0.01, with z along the axis of Vzz; Au2's d orbitals hold 9.67 electrons, and dxy + dx²−y² − (dxz + dyz)/2 − dz² is −0.04, with z along the axis of Vzz. These counts move charge from anions to cations, so they compare only between sites with like neighbours, and to about 0.03 electron. A positive imbalance makes Vzz more positive, but uneven p orbitals, which aren't counted, often outweigh it.", "The gradient at Au1 and Au2 is less sure than the known error says. Those of linear gold(I) were 11 to 38% too small, and those of square-planar gold(III) up to 1.9 mm/s off, most of all where the measured one is near zero.", "At Ca, Sc and Mg, a coarser mesh of k-points may change the gradient by up to a quarter, or by 0.04 × 10²¹ V/m² where it is small."]}, "run_times": {"this_property": ["r²SCAN single point with electric field gradients (8 atoms, 2,916 k-points): 2.1 min on 4 vCPUs (Intel Xeon).", "r²SCAN single point with electric field gradients on a coarser k-mesh as a check (8 atoms, 1,323 k-points): 55 s on 4 vCPUs (Intel Xeon).", "r²SCAN single point (8 atoms, 578 k-points): 24 s on 4 vCPUs (AMD EPYC).", "Together these used 14 vCPU-minutes."]}}